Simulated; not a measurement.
{"formula": "Cu6As4S9", "space_group": "P1", "property": "point defect", "of": {"defect": "interstitial S"}, "method": {"name": "DD-RSH-CAM supercell at one k-point, with the atoms held where r²SCAN left them after a search in PBEsol, and corrected for its size", "program": "VASP 6.6.1, with our DFT code for the band gap and the permittivities, and pydefect 0.10.1 for the correction"}, "notes": ["Only its likeliest places were calculated, so a lower one may have been missed. Only the nearest neighbours are listed, so longer bonds may be left out.", "The remaining notes are on the crystal's structure and ground state.", "r²SCAN puts Cu's and Ag's filled d levels too high, so such a compound's gap is typically 0.6 to 1.1 eV too narrow, and can close."], "caution": "Some of these results are doubtful; see the notes after them.", "values": {"host_band_gap_eV": 1.28, "stable_charges": [0, -2], "further_charges_may_be_stable": true, "transition_levels": [{"charges": "0/-2", "above_valence_band_eV": 0.95, "below_conduction_band_eV": 0.33}]}, "structure": {"cell": {"a": 9.078, "b": 9.07, "c": 9.829, "alpha": 90.11, "beta": 107.75, "gamma": 109.44}, "sites": [["Cu", "1a", 0, 0, 0], ["Cu", "1a", 0.0441, 0.3502, 0.8063], ["Cu", "1a", 0.1327, 0.0503, 0.3971], ["Cu", "1a", 0.3369, 0.4508, 0.5994], ["Cu", "1a", 0.378, 0.7764, 0.4043], ["Cu", "1a", 0.4468, 0.143, 0.1904], ["Cu", "1a", 0.4979, 0.4978, 0.9969], ["Cu", "1a", 0.5759, 0.1692, 0.6014], ["Cu", "1a", 0.647, 0.5259, 0.3848], ["Cu", "1a", 0.6911, 0.9051, 0.1918], ["Cu", "1a", 0.8043, 0.5962, 0.8066], ["Cu", "1a", 0.8518, 0.9369, 0.6099], ["As", "1a", 0.091, 0.6983, 0.6134], ["As", "1a", 0.1764, 0.3894, 0.2177], ["As", "1a", 0.2558, 0.7536, 0.999], ["As", "1a", 0.2811, 0.0657, 0.7817], ["As", "1a", 0.5095, 0.8319, 0.7843], ["As", "1a", 0.756, 0.2549, 1.0007], ["As", "1a", 0.8713, 0.2854, 0.3738], ["As", "1a", 0.9286, 0.6106, 0.2052], ["S", "1a", 0.054, 0.1022, 0.8004], ["S", "1a", 0.0816, 0.4387, 0.5982], ["S", "1a", 0.1313, 0.7963, 0.3941], ["S", "1a", 0.2015, 0.1509, 0.2019], ["S", "1a", 0.2493, 0.4914, 1.0094], ["S", "1a", 0.3359, 0.1976, 0.6002], ["S", "1a", 0.4014, 0.5328, 0.3963], ["S", "1a", 0.4363, 0.8856, 0.2058], ["S", "1a", 0.4889, 0.2433, 0.9887], ["S", "1a", 0.549, 0.5988, 0.7955], ["S", "1a", 0.5932, 0.9258, 0.5995], ["S", "1a", 0.6343, 0.2735, 0.4048], ["S", "1a", 0.6999, 0.6543, 0.1972], ["S", "1a", 0.7409, 0.9893, 0.9866], ["S", "1a", 0.7831, 0.3352, 0.7942], ["S", "1a", 0.8367, 0.6815, 0.5946], ["S", "1a", 0.8799, 0.0429, 0.4027], ["S", "1a", 0.9964, 0.7473, 0.0107]], "relaxed_in": "r²SCAN", "starting_structure": "a measured one from the Crystallography Open Database"}, "ground_state": {"method": "r²SCAN", "program": "our DFT code", "energy_above_hull_meV_per_atom": 32, "magnetic_order": "none"}, "notes_on_the_results": {"notes": ["Those differ slightly, which adds to the error of any difference between the runs, and can by itself fail a check.", "Charges from 0 to −2 were calculated, in a supercell of 76 atoms whose images lie 10.5 Å apart. There, at one mean-value k-point, away from Γ, VASP relaxed ten defect structures with PBEsol, and then, with r²SCAN, the best at each charge that the defect held. A relaxation stops, often at its first step in the second functional, once it is predicted to gain under 4 meV more in the first or 8 meV in the second, and that gain is counted. One that runs out of steps may have up to 50 meV left. The size correction (after Kumagai and Oba) uses a static permittivity of 13.0 to 15.3 by axis, from our DFT code's perturbation theory with r²SCAN. That functional gives this crystal a direct gap of only 0.52 eV, so the permittivity is a rough one, from a coarse k-mesh that avoids the points of high symmetry.", "VASP then ran DD-RSH-CAM on three of the defect's structures and on the perfect cell, with the atoms held. Those are the states that were stable in r²SCAN or might become so, and the hybrid hasn't tested any other charge. The valence-band top is the perfect cell's highest level, moved by r²SCAN's step from its k-point to the true top, and the gap of 1.3 eV is DD-RSH-CAM's by our DFT code. DD-RSH-CAM's share of exact exchange falls from 100% at short range to 8% at long range, which is the inverse of the crystal's electronic permittivity, and is half way between at 0.4 Å. In our tests DD-RSH-CAM gives Cu₂O its measured gap, but makes those of CuCl, CuBr and CuI 0.5 to 0.8 eV too wide.", "As the Fermi level rises through the gap, the defect's charge goes from 0 to −2. (0/−2) lies 0.95 eV above the valence-band top and 0.33 eV below the conduction-band bottom. It takes more than one electron at once (negative U), and there the charge −1 lies 0.14 eV higher. No positive state was found to be stable in the gap.", "Counting from the valence-band top, the study from r²SCAN's energies, in HSE06's gap of 1.1 eV, has (0/−2) at 0.77 eV. That puts (0/−2) 0.34 eV below HSE06's conduction-band bottom.", "At a charge of −2, it has 2 As at 2.23 to 2.30 Å and 1 Cu at 2.56 Å, and one S atom has moved 1.2 Å away from it. At a charge of 0, it has 1 S at 2.07 Å and 1 As at 2.22 Å, and one As atom has moved 0.9 Å away from it.", "At a charge of −1, DD-RSH-CAM leaves a force of 1.0 eV/Å, net of any in the perfect cell, on an atom of a localised state that misses being stable by 0.14 eV, so that state might gain up to some tenths of an eV by relaxing.", "No run was made at a positive charge, since the search stops where PBEsol shows no level of the defect's own for more holes, so such a state isn't ruled out."], "on_the_method": {"known_error": "This sort of defect wasn't checked systematically, but donors' levels deeper than 0.1 eV were 0.4 eV from measured ones on average, and anion vacancies' 0.2 eV."}}, "run_times": {"this_property": ["Our DFT code, r²SCAN DFPT permittivity and Born charges with their ground state (38 atoms, 60 k-points, further k-points of its own for the field's response): 16 min on 16 vCPUs (AMD EPYC).", "Our DFT code, RPA@r²SCAN dielectric matrix at one q-point with its ground state (38 atoms, 1 k-point, 3,012 empty bands, 100 eV screening cutoff): 3.5 min on 16 vCPUs (Intel Xeon).", "Our DFT code, DD-RSH-CAM single point (38 atoms, 12 k-points): 11 min on 32 vCPUs (Intel Xeon).", "Our DFT code, DD-RSH-CAM's screened stand-in single point with band energies (38 atoms, 12 k-points, bands at 3 k-points): 14 min on 32 vCPUs (Intel Xeon).", "Our DFT code, r²SCAN single point (38 atoms, 18 k-points): 11 s on 16 vCPUs (AMD EPYC).", "Our DFT code, HSE06 single point with band energies (38 atoms, 12 k-points, bands at 3 k-points): 6.2 min on 32 vCPUs (AMD EPYC).", "Our DFT code, r²SCAN single point with band energies (38 atoms, 36 k-points, bands at 4 k-points): 49 s on 16 vCPUs (AMD EPYC).", "Our DFT code, r²SCAN DFPT permittivity and Born charges with their ground state (38 atoms, 12 k-points): 25 min on 16 vCPUs (AMD EPYC).", "Our DFT code, r²SCAN DFPT Γ-point phonons with their ground state (38 atoms, 12 k-points): 8.3 min on 16 vCPUs (AMD EPYC).", "pydefect, finite-size charge corrections, 8 runs: 2 to 3 s each on 4 vCPUs, summing to 18 s.", "Its runs, timed or not, include those on the perfect crystal, and the semilocal search for the defect's structures."]}}